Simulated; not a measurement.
{"formula": "YbCo2Si2", "space_group": "I4/mmm", "property": "optical response and colour of a metal", "method": {"name": "r²SCAN", "program": "dft", "known_error": "In our tests on 21 metals, its reflectance near 633 nm missed the measured one by 4 percentage points in the median, but by 19 to 28 in copper, TiN and AuAl₂, and in an earlier test by 38 in VN."}, "notes": ["The spectrum is that of independent particles, without local fields or spin–orbit coupling. The free electrons' damping isn't calculated, but taken as 0.1 eV. The transitions between bands are smeared by 0.1 eV, and their lifetimes, which would smooth peaks and dips, are left out.", "A reflectance is a flat surface's at normal incidence, and the colour is that of its mirror reflection in daylight. They and ε are means over polarisations. The film is free-standing and has that mean ε, and the sunlight is AM1.5G. The sphere is far smaller than the wavelength, and a value for a range is a mean over photon energy. The dip is the lowest clear local minimum from 390 to 750 nm, and its place is only rough.", "These are the figures of the magnetic order that is given, and can change much with that order. The plasma energy and colour can be far off if the moments are false. Correlation, which makes the electrons of a narrow f band heavier, is left out, so the real plasma energies are probably lower. r²SCAN misplaces the f levels of Yb, so the transitions from or to them are unreliable.", "The lowest plasmon is taken as the first energy at which ε₁ rises through zero with an ε₂ under 2, or under 5 if that zero is sharp. The strongest peak of energy loss can lie far higher. Over 8 eV ε₁ often grazes zero, so the plasmon can be many eV wide, and another zero could have counted. Its energy hasn't been tested against measurement.", "The remaining notes are on the crystal's structure and ground state.", "r²SCAN binds trivalent Yb too weakly, by about 0.6 eV for each Yb atom beyond its usual error, and divalent YbCl₂ by 0.4, in our tests against measurement. It also puts Yb's filled 4f levels too high, which narrows the gap of a compound of divalent Yb or closes it."], "caution": "The crystal's structure or ground state is in some doubt; see the notes after the results.", "structure": {"cell": {"a": 3.832, "c": 9.708}, "sites": [["Yb", "2a", 0, 0, 0], ["Co", "4d", 0, 0.5, 0.25], ["Si", "4e", 0, 0, 0.3707]], "relaxed_in": "r²SCAN", "starting_structure": "a calculated one from the Materials Project"}, "values": {"unscreened_plasma_energy_of_free_electrons_eV": 3.68, "least_unscreened_plasma_energy_over_polarisations_eV": 3.17, "polarisation_of_plasmon_and_onset": "along c", "lowest_plasmon_eV": 17.61, "interband_onset_eV": null, "reflectance_percent": {"450 nm": 41, "550 nm": 44, "633 nm": 54, "650 nm": 55}, "permittivity_at_633_nm": {"ε1": -3.6, "ε2": 15}, "dip_in_reflectance": {"wavelength_nm": 480, "reflectance_percent": 39}, "interband_ε2": {"0.5 eV": 55, "0.75 eV": 45, "1 eV": 36, "1.25 eV": 26, "1.5 eV": 20, "2 eV": 14, "3 eV": 9.6, "5 eV": 6.0}, "plasmonic_quality_−ε1/ε2_at_633_nm": 0.24, "colour_CIELAB": {"L*": 73, "a*": 8, "b*": 6, "C*": 10}, "sunlight_absorbed_by_an_opaque_piece_percent": 44, "daylight_through_a_10_nm_film_percent": 38, "width_of_hyperbolic_range_eV": 0.0, "absorption_of_a_small_sphere_in_water_um2_per_um3": {"400 to 700 nm": 20, "700 to 1350 nm": 6.1}, "mean_interband_ε2_from_800_to_2500_nm": 35}, "ground_state": {"method": "r²SCAN", "program": "dft", "energy_above_hull_meV_per_atom": 0, "magnetic_order": "ferromagnetic", "kind_of_order_is_decided_in_this_method": false}, "notes_on_the_results": {"notes": ["The free electrons' plasma energy is 3.68 eV (3.2 across c and 4.5 along c). The plasmon is given for light polarised along c, where the crystal conducts best. That polarisation's ε₁ first rises through zero at 2.19 eV, but with an ε₂ of 4.7 that is too damped to count as a plasmon. With such a loss a zero counts only if its width is under a fifth of its energy, and this one's width is 0.51 eV. The lowest zero that is sharp, or has little loss, is the plasmon at 17.61 eV.", "Up to 8 eV, the mean ε₂ of the transitions between bands has a local peak of 12 at 3.4 eV. For light polarised along c, the ε₂ of the transitions between bands is already over 1 at 0.3 eV, the lowest energy that is looked at, so no onset is given. A clear window, in which it stays under 1 just above the plasmon, is looked for only where the plasmon lies under 5 eV.", "At 633 nm, depending on the polarisation, it reflects 57% across c and 48% along c, a contrast of 10 points by the unrounded values.", "The absorption of a small sphere of it in water has no strong, clear peak between 0.5 and 5 eV, but rises to 53 μm² per μm³ by 5 eV. The sphere's plasmon needs ε₁ near −3.5 and a small ε₂.", "From 3.56 eV to 4.60 eV, ε₁ is negative for one polarisation and positive for another, and that is the widest of several such stretches. But to count as hyperbolic it has to be larger in size than ε₂ in both, and no such range is 0.05 eV wide. Within that stretch it comes nearest at 3.95 eV, where ε is 1.3 + 8.2i across c and −1.7 + 11i along c.", "The remaining notes are on the crystal's structure and ground state.", "The magnetic order is undecided, since the lowest states are too close to rank with confidence. DFT often gives a metal weak moments that the real one lacks, so this one's may not be real.", "Spin–orbit coupling takes the ground state's density of states at the Fermi level from 0.81 to 1.06 per eV per atom. So large a change may come from a sharp peak, and is then unreliable.", "Spin–orbit coupling takes the ground state's largest spin moment from 0.36 to 0.23 μB."]}, "run_times": {"this_property": ["r²SCAN single point with independent-particle optics (5 atoms, 1,600 k-points, 38 empty bands, spin-polarised): 12 min on 4 vCPUs (AMD EPYC)."]}}